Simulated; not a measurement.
{"series": "Scattering at Cu(100), with adsorbed oxygen", "what_changes": "its amount", "about": "These values are gathered from the members' own records, and the series may have further members that aren't given here. A pair of members is compared in the methods that have both. The methods disagree on it if two put it in opposite orders, each by more than any stated margin, and it's otherwise too close to tell if one is within that margin. Signs are counted likewise. A percentage is null where the mean size is within the margin. Agreement between methods doesn't show that they're right.", "quantities": [{"quantity": "drift_lost", "methods_and_checks": ["Plane-wave PAW DFT in the DFT code gave the probabilities with which the face reflects each Bloch state at the Fermi level of a half-infinite crystal into each other one. Boltzmann's equation then gave what that costs a current along the face, with the crystal's own band velocities and one mean free path for all states. Nothing is fitted. Structures were relaxed in r²SCAN (with rVV10 under a sheet), in cells about 1 nm wide, but for steps and ordered layers. A learned potential first relaxed any defects and roughness, and annealed or melted any cover that was laid at random, which may have ordered. All methods share those structures. Faces and their endings were chosen by their geometry, and not by their energies. drift_lost is 0 for a face that keeps every electron's velocity along it, and 1 for a diffuse one, and it passes 1 where electrons are turned back. One minus it is the specularity that gives a thick film the same resistivity under Fuchs' boundary condition on this crystal's own Fermi surface. That isn't the one that the free-electron formula would fit, nor the share that keeps its wavevector. The added resistivity times the thickness is for one such face on a film that is much thicker than the mean free path, and doesn't depend on that path. Both are means over the current's directions in the face, unless one is named. A point defect's cross-section is the rise in drift_lost over the flat bare face's, times the area for each defect. The atoms are frozen. Left out are roughness on scales beyond the cell, any conduction by surface states or by a covering layer itself, collisions while an electron lingers at the face, and a thin film's own quantised bands. This method missed its lab check. The main method differed from 14 measured rises in resistivity of thin single-crystal films, of 6 elemental metals, by a factor of 1.8 on average (all too low), with a guessed roughness or cover and the other face diffuse. In the one magnet it was over fourfold too low. It differed from 12 measured effects of covering or roughening a face by a factor of 2.0 on average, and on differences between one metal's covers did hardly better than predicting none. Nearly all of those measurements are from one laboratory. No compound has a firm check. Earlier calculations of scattering at faces missed too. For adsorbates in eight small cells, a cutoff of 570 eV, a thicker slab and a denser self-consistent mesh each moved drift_lost by at most 1.5%, four times the summed k-points by at most 3% (but one bare face's by 7%), and a deeper and finer relaxation by at most 6%. Cells 1.5 times as wide moved it by at most 3% for four rough faces and by +13% for an oxidised one, and raised four lone adsorbates' cross-sections by 0 to 23%. A smearing of 0.2 eV can itself change a face's reflections. Quantum wave packets, in tight-binding models fitted to DFT, were run on wide unrelaxed films 4 to 10 nm thick, with a lifetime of 15 fs. Their rise over the bulk's resistivity was the following multiple of this model's for the same finite film: 1.07 to 1.4 for rough Cu(111) and Cu(100), 1.4 to 1.6 for rough Rh(111), 1.6 to 2.4 for rough Mo(100), 0.8 to 0.9 for flat Cu(111), 1.2 to 1.3 for flat Rh(111), and 1.6 to 1.9 for flat Mo(100). On flat Cu(100) they gave a rise of 2 to 4%, where this model gives under 0.5%."], "members": [{"member": "flat and bare", "r²SCAN": 0.006, "PBEsol": 0.006, "LAK": 0.007}, {"member": "one adsorbed O in the cell", "note": "It has one in each 102 Å².", "r²SCAN": 0.374, "PBEsol": 0.371, "LAK": 0.379}, {"member": "about 4 O atoms on each nm², laid at random and annealed", "note": "The two samples have the same energy within 5 meV, and are probably one ordered structure, so their mean isn't one over disorder.", "r²SCAN": 0.684, "PBEsol": 0.674, "LAK": 0.691}, {"member": "about 8 O atoms on each nm², laid at random and annealed", "r²SCAN": 0.77, "PBEsol": 0.766, "LAK": 0.775}, {"member": "about 16 O atoms on each nm², laid at random and annealed", "note": "Of the 16 atoms that were laid on each sample, only 12 and 10 stayed. Its two samples' drift_lost differs by 0.10.", "r²SCAN": 0.504, "PBEsol": 0.51, "LAK": 0.502}], "agreement": {"margin": 0.02, "all methods": {"on_each_member's_sign": {"agree": 4, "disagree": 0, "too_close_to_tell": 1}, "on_each_pair's_order": {"agree": 10, "disagree": 0}}, "PBEsol against r²SCAN": {"on_each_member's_sign": {"agree": 4, "disagree": 0, "too_close_to_tell": 1}, "on_each_pair's_order": {"agree": 10, "disagree": 0}, "mean_difference": -0.0022, "mean_absolute_difference_as_percent_of_the_mean_size": 1.0, "mean_absolute_difference_in_changes_between_members_as_percent_of_their_mean_size": 2.0}, "LAK against r²SCAN": {"on_each_member's_sign": {"agree": 4, "disagree": 0, "too_close_to_tell": 1}, "on_each_pair's_order": {"agree": 10, "disagree": 0}, "mean_difference": 0.0032, "mean_absolute_difference_as_percent_of_the_mean_size": 0.9, "mean_absolute_difference_in_changes_between_members_as_percent_of_their_mean_size": 1.2}}}]}